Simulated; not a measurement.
{"step": "CH3C* → CH3* + C*", "face": "Mo(110)", "about": "Part of a network of reactions for the thermal atomic layer deposition of Mo on itself. The slab was cut from the crystal at rev-vdW-DF2's lattice (a = 3.149 Å), and is 6.7 Å thick, with its lowest 50% of atoms held. In rev-vdW-DF2's tests of this slab with Cl, CO and an adatom, a finer k-mesh than the energies' moved an energy of adsorption by up to 0.03 eV (1.5%), a wider cell (where the site was the same) by 0.02 eV (0.8%), and more held layers by 0.02 eV (0.9%), where the percentages are of those energies' mean size. ", "method": "Plane-wave PAW DFT in our DFT code. rev-vdW-DF2 made the structures and vibrations, from starts that learned potentials proposed, and r²SCAN+rVV10, optB88-vdW and RPBE are single points on those structures. optB88-vdW is close kin to rev-vdW-DF2, so their agreement shows little, and RPBE has no dispersion, so it binds large fragments too weakly. A star marks what is adsorbed. Each fragment is alone in its cell on a clean face, where a film that grows is crowded and rough. Energies are electronic, with no zero-point energy unless they say so. The slab is Mo64, with its lowest 32 atoms held, in a cell of 1.12 nm² by 22.5 Å, with a dipole correction. Its k-mesh is 2×2 shifted for structures and 3×3 for energies, which are extrapolated from a Gaussian smearing of 0.2 eV. Each energy had a search for lower electronic states. rev-vdW-DF2's also tested for a magnet, and the other methods have spin only where it found one. Wavenumbers are with the slab held still, so by the reduced mass the stretch of a bond to one of its atoms is too low, by up to about half where that atom is much the lighter. Reactants and products are each at their lowest found, and apart, from runs that aren't among those timed here. Atoms count as bonded within 1.22 times the sum of their covalent radii plus 0.1 Å, and hollows of different stacking aren't told apart.", "search": "The learned potential PET-MAD began 18 scans and 40 guesses with the bonds half made, and refined the lowest, which it also tried at 24 other places. Another learned potential climbed from 32 copies of the lowest tops. DFT tried 2 of the lowest paths, and a lower one may exist. Moves between sites and conformers are taken to be faster than the step. One calculator jumped between all these structures, which is the likely cause of any warning on its trajectory's energy.", "known_errors": ["Against 15 barriers of small molecules on Ru, Rh, Ir and NiAl, derived from measurements (three are those of functionals that match molecular beams, one of them RPBE), the mean absolute error was 0.41 eV (46% of the mean size) in rev-vdW-DF2, 0.50 (55%) in r²SCAN+rVV10, 0.35 (39%) in optB88-vdW and 0.16 (18%) in RPBE. On average rev-vdW-DF2 put the 7 from the gas 0.56 eV (77%) too low, the 5 splittings on the surface 0.29 eV (31%) too low and the 3 recombinations 0.28 eV (22%) too high. In rev-vdW-DF2, 29 differences between them of over 0.2 eV (0.87 on average) were 58% off, and 86% had the right sign. So rev-vdW-DF2 missed our pass mark (0.2 eV and 25%, with differences under 50% off and 85% right in sign). RPBE met it. Trends between faces are barely tested. No measured case had a halogen, a precursor or a large ligand, or was on Mo or a silicide.", "A random 162 steps were searched again on PET-MAD alone, about three times as hard and from another seed. In rev-vdW-DF2 its top was over 0.1 eV lower (about 14% of a typical barrier) in 24, and that much higher in 11. Only 10 of the lower ones were converged saddles that lead to the products, and those were at most 0.5 eV lower.", "As a test of the program alone, VASP made r²SCAN+rVV10 single points on the same structures for 1099 steps of smaller fragments without spin. Its barriers differed from our DFT code's by a mean 0.004 eV (0.6% of their mean size), and by at most 0.03."], "outcome": "The top is a saddle that was converged on DFT's forces, with a negative curvature along its mode. DFT relaxations from its two sides gave the structures before and after it. Those could stop at 0.05 eV/Å, so either may be a shelf and no true minimum.", "top_above_the_reactants_eV": {"rev-vdW-DF2": 1.43, "r²SCAN+rVV10": 1.5, "optB88-vdW": 1.51, "RPBE": 1.69, "range": "0.26 eV, 17% of their mean size (0.08 eV without RPBE)"}, "reaction_energy_eV": {"rev-vdW-DF2": -0.07, "r²SCAN+rVV10": -0.16, "optB88-vdW": 0.02, "RPBE": 0.25, "range": "0.41 eV, 328% of their mean size (0.18 eV without RPBE)", "signs": "differ, but only by RPBE's"}, "rates": {"about": "By transition-state theory, at kT/h over the highest in free energy of the top and the two sides, with no tunnelling, diffusion or count of equivalent paths. Where two fragments meet, a constant is per site, and is to be multiplied by both coverages. The adsorbate's atoms vibrate harmonically on a rigid slab, with imaginary modes and those under 50 cm⁻¹ raised to that, which understates the entropy of what is loosely bound.", "°C": [200, 300, 400], "forward": {"rev-vdW-DF2_zero_point_change_to_the_top_eV": -0.09, "rev-vdW-DF2_prefactor_over_the_top_at_300_°C_per_s": "1.7e+12", "log10_rate_constant_per_s": {"rev-vdW-DF2": [-2.1, 0.4, 2.2], "r²SCAN+rVV10": [-2.9, -0.2, 1.7], "optB88-vdW": [-2.9, -0.2, 1.7], "RPBE": [-4.9, -1.9, 0.3], "range": [2.8, 2.3, 1.9], "range_without_RPBE": [0.8, 0.6, 0.5]}}, "backward": {"rev-vdW-DF2_zero_point_change_to_the_top_eV": 0.01, "rev-vdW-DF2_prefactor_over_the_top_at_300_°C_per_s": "1.3e+13", "log10_rate_constant_per_s": {"rev-vdW-DF2": [-3.1, -0.2, 1.8], "r²SCAN+rVV10": [-4.7, -1.5, 0.7], "optB88-vdW": [-2.8, 0.0, 2.0], "RPBE": [-2.3, 0.4, 2.3], "range": [2.4, 1.9, 1.6], "range_without_RPBE": [1.9, 1.5, 1.3]}}}, "in_rev-vdW-DF2": {"apart": {"CH3C*": "C to 4 Mo", "CH3*": "C to 3 Mo", "C*": "C to 5 Mo"}, "along_the_path": {"before": {"eV_against_the_top_on_the_structures_mesh": -1.41, "parting_C1–C2_Å": 1.52, "bonded": "C to 4 Mo"}, "top": {"eV_against_the_top_on_the_structures_mesh": 0.0, "parting_C1–C2_Å": 2.05, "bonded": "C to 4 Mo; C to 2 Mo"}, "after": {"eV_against_the_top_on_the_structures_mesh": -1.25, "parting_C1–C2_Å": 2.9, "bonded": "C to 5 Mo; C to 3 Mo"}}, "at_the_top": {"bonds_to_the_slab_Å": {"C1–Mo(s)": [2.0, 2.0, 2.2, 2.2], "C2–Mo(s)": [2.49, 2.5]}, "own_bonds_Å": {"C2–H3": 1.09, "C2–H4": 1.12, "C2–H5": 1.11}, "bader_charge_e": -1.29, "bader_charges_e": {"C1": -1.1, "C2": -0.29, "H3": 0.06, "H4": 0.01, "H5": 0.04}, "work_function_eV": {"clean": 4.84, "with_it": 4.6}, "d_band_centre_of_the_bonded_atoms_when_clean_eV": -0.21, "largest_move_of_a_slab_atom_Å": 0.37, "wavenumbers_cm-1": "451i 165 210 259 291 442 528 702 751 1121 1300 1367 2765 2890 3068", "structure_Å": "C1 0.00 0.00 0.60; C2 -0.31 1.32 2.14; H3 -0.19 0.44 2.78; H4 -1.33 1.76 2.28; H5 0.42 2.10 2.41; Mo(s) -1.12 -1.55 0.03; Mo(s) -1.70 1.31 0.07; Mo(s) 1.74 -1.21 0.01; Mo(s) 1.10 1.59 0.09"}}, "run_times": ["a search for a fragment's poses with the learned potential PET-MAD (69 atoms): 69 s on 16 vCPUs (AMD EPYC).", "a search for a step's saddles with the learned potential PET-MAD (69 atoms): 644 s on 16 vCPUs (AMD EPYC).", "rev-vdW-DF2 search for a saddle and its ends in our DFT code, with the learned potential PET-MAD choosing the steps (69 atoms): 492 s on 16 vCPUs (AMD EPYC).", "rev-vdW-DF2 relaxation of a slab in our DFT code (64 atoms): 29 s on 16 vCPUs (AMD EPYC).", "rev-vdW-DF2 single point on a slab in our DFT code, with a search for lower electronic states, 3 runs (64 to 69 atoms): 19 to 242 s each on 16 vCPUs (AMD EPYC).", "r²SCAN+rVV10 single point on a slab in our DFT code, with a search for lower electronic states, 2 runs (64 to 69 atoms): 115 to 123 s each on 16 vCPUs (AMD EPYC).", "optB88-vdW single point on a slab in our DFT code, with a search for lower electronic states, 2 runs (64 to 69 atoms): 37 to 43 s each on 16 vCPUs (AMD EPYC).", "RPBE single point on a slab in our DFT code, with a search for lower electronic states, 2 runs (64 to 69 atoms): 32 s each on 16 vCPUs (AMD EPYC).", "searches for saddles and their ends with a learned potential, and not DFT (69 atoms): 36 s on one shared H100.", "rev-vdW-DF2 force constants of an adsorbate by finite differences in our DFT code (69 atoms): 447 s on 16 vCPUs (AMD EPYC)."]}